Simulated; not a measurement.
{"material": "amorphous La₂O₃", "defect": "Ba in place of La", "method": "These results are calculated by density functional theory, in the hybrid HSE06 unless a key names another functional. The film is modelled by 6 periodic cells, with no surface, which were chosen from 9 for a low energy and a wide gap. First the learned potential PET-MAD-S 1.6 quenched them from the melt at about 400 K/ps, with springs to keep hot anions from pairing. r²SCAN then aged each by keeping whichever of over 100 local disturbances lowered it, and r²SCAN+rVV10 relaxed it to zero stress. Plain r²SCAN then relaxed its atoms once more. Each site is a random La atom of a cell. The film only relaxes about the defect, and isn't melted or annealed with it, so an impurity that was there during growth may be bonded otherwise. Our plane-wave PAW DFT code relaxed each charge at fixed volume and spin, first in r²SCAN (500 eV) from distorted starts and from the neighbouring charges' structures, and then in HSE06 (450 eV) from the best of those, at Γ. Spin–orbit coupling and zero-point motion are left out. Charged cells have Kumagai and Oba's correction, and vertical levels that of Gake et al., both in our own code, with the film's dielectric constants from perturbation theory in r²SCAN, at Γ in one to three of its cells.", "known_error": "In our tests, mostly on vacancies, H and main-group guests in oxides and nitrides, a site's thermodynamic level in HSE06 moved by 0.05 eV in VASP at the same structures (root mean square), by 0.2 in a cell four times as large, and by 0.2 with 60% more starts, which moved a mean of six sites by 0.1. Most hardly moved, and a few by 1 eV or more. Those starts moved HSE06's vertical levels by 0.4 eV, and formation energies in both HSE06 and r²SCAN by 0.2, apart from two sites in Si₃N₄. Where we compared them, HSE06's gaps of such cells lay from about 1.5 eV under measured ones (SiO₂ and AlN) to about 1 over (Nb₂O₅), so whether a level near an edge is in a real film's gap isn't settled.", "check_against_measurements": "In HSE06, eleven vertical levels in amorphous oxides were 0.9 eV from measured absorption, photoemission and detrapping energies (root mean square), which misses our bar of 0.6, though an absorption also has the attraction that these leave out. The error in a change was 1.2 eV, against 2.1 for predicting none. HSE06's thermodynamic levels in two silicate glasses failed against redox potentials in melts: under 80% of pairs were in order, and changes were worse than predicting none. A melt compensates each charge and these cells don't, and the errors follow the defect's charge, by about 1 eV for each unit.", "definitions": "A level is the Fermi level at which two relaxed charges are equal in energy, whatever barrier lies between them. A vertical level keeps the atoms of its first charge, and has no attraction between electron and hole. Each method's edges are its own highest filled and lowest empty levels of the same cell with nothing added. They can be tail states, and they and the film's own traps can lie on the miscoordinated atoms that a fast quench leaves. U is the level at which a charge gains an electron less that at which it loses one. It is given only at sites where every carrier is on or beside the defect, and the spin on the Ba changes in both steps with no bond between anions made or broken, so its mean needn't be the difference of the mean levels. A carrier counts as spread if under about half of it lies in a sphere of 15 atoms' volume. So small a cell can't hold a shallow, hydrogen-like state. A state with no unpaired electron is spin-restricted. Each method has its own state of each charge, which is the lowest that it found, except that one with a spread carrier has to be 0.7 eV lower to count, and one with a carrier trapped elsewhere 0.5 eV. Charges that weren't tried can be lower, as the film itself can trap further carriers. A bond is any contact within 0.45 Å of the covalent radii's sum that no third atom bridges at over 80°. Formation energies have the Fermi level at the method's own valence edge, and exchange atoms with bcc Ba and double hcp La. They leave out what the glass itself gained, where undoing the defect shows a gain. If the Ba held all the change, its formal valence would be the charge plus 3. An atom's spin or share is that in its Voronoi cell.", "charges_tried": ["0", "−1"], "site": "1 of 6", "place_angstrom": [8.44, 8.94, 8.68], "bonds_of_the_La_that_was_there_in_r2scan": "O at 2.39, O at 2.40, O at 2.42, O at 2.60, O at 2.62, O at 2.63, O at 2.94 Å", "the_host_cells_atoms_by_number_of_bonds_in_r2scan": {"La": {"5": 2, "6": 22, "7": 17, "8": 1}, "O": {"3": 2, "4": 44, "5": 15, "6": 2}}, "structure_before_relaxing_made_from_the_r2scan_host": {"lattice_angstrom": [[12.027, 0.23, 0.23], [0.225, 12.414, -0.317], [0.245, -0.328, 12.133]], "positions_angstrom": {"La1": [8.21, 11.82, 6.51], "La2": [6.06, 0.1, 10.28], "La3": [2.31, 11.12, 9.7], "La4": [4.23, 10.18, 3.52], "La5": [5.82, 3.58, 11.82], "La6": [10.24, 11.91, 10.28], "La7": [8.06, 4.83, 2.61], "La8": [2.68, 5.59, 10.48], "La9": [1.64, 2.22, 10.28], "La10": [10.46, 7.85, 5.32], "La11": [3.69, 0.41, 1.14], "La12": [8.68, 6.9, 11.78], "La13": [6.08, 7.59, 5.55], "La14": [1.89, 1.33, 4.78], "La15": [4.69, 2.47, 7.89], "La16": [1.86, 6.72, 3.96], "La17": [10.92, 2.04, 8.06], "La18": [7.89, 3.05, 5.91], "La19": [10.48, 9.98, 0.78], "La20": [12.02, 8.44, 9.94], "La21": [5.65, 0.74, 4.33], "La22": [10.21, 0.74, 4.25], "La23": [6.44, 10.21, 0.36], "La24": [6.69, 5.4, 8.74], "La25": [4.8, 11.11, 6.89], "La26": [12.77, 10.44, 3.64], "La27": [10.15, 3.08, 11.61], "La28": [5.02, 7.0, 1.94], "La29": [11.16, 4.2, 4.68], "La30": [8.05, 9.98, 3.64], "La31": [2.45, 8.18, 7.1], "La32": [12.13, 0.87, 1.32], "La33": [2.09, 3.74, 1.67], "La34": [11.43, 6.48, 1.63], "La35": [10.75, 5.68, 8.29], "La36": [7.64, 1.15, 1.41], "La37": [1.79, 4.49, 6.97], "La38": [4.96, 8.41, 9.93], "La39": [-0.36, 10.62, 6.63], "La40": [4.68, 4.27, 4.52], "La41": [2.13, 8.89, 0.52], "O42": [6.67, 15.31, 3.55], "O43": [10.18, 0.83, 12.66], "O44": [6.18, 3.08, 9.66], "O45": [8.02, 11.68, 11.45], "O46": [12.71, 5.19, 3.24], "O47": [3.74, 9.72, 8.36], "O48": [10.08, 10.51, 5.04], "O49": [8.19, 8.41, 5.53], "O50": [3.61, -0.27, 5.23], "O51": [4.93, 5.98, 10.16], "O52": [11.24, 11.61, 2.31], "O53": [4.13, 9.05, 5.65], "O54": [0.99, 9.72, 8.24], "O55": [7.79, 3.27, 0.75], "O56": [0.81, 8.76, 5.38], "O57": [8.37, 9.17, 1.33], "O58": [9.26, 3.05, 3.93], "O59": [9.66, 4.15, 6.99], "O60": [2.84, 3.67, 8.86], "O61": [6.36, 1.2, 6.61], "O62": [0.34, 0.31, 9.21], "O63": [3.15, 6.08, 5.79], "O64": [12.26, -0.14, 5.5], "O65": [0.18, 1.83, 3.12], "O66": [6.65, 5.93, 0.74], "O67": [6.82, 10.91, 8.23], "O68": [5.76, 1.3, 12.34], "O69": [12.46, 2.97, 6.36], "O70": [11.65, 3.73, 9.54], "O71": [9.92, 6.11, 3.69], "O72": [10.47, 8.05, 7.76], "O73": [12.19, 3.25, 0.33], "O74": [6.25, 5.93, 3.83], "O75": [5.4, -0.7, 2.39], "O76": [9.75, 11.13, 8.1], "O77": [3.37, 2.08, 2.91], "O78": [2.57, 8.07, 10.4], "O79": [2.37, 11.26, 1.96], "O80": [3.37, 2.91, 5.96], "O81": [1.17, 6.3, 8.57], "O82": [11.95, 6.03, 6.03], "O83": [6.0, 8.74, 3.21], "O84": [3.52, 5.35, 2.78], "O85": [7.18, 8.46, 10.69], "O86": [1.92, 6.2, 12.65], "O87": [3.96, 0.41, 8.9], "O88": [8.23, 12.45, 3.33], "O89": [9.57, 5.42, 0.74], "O90": [2.79, 8.46, 2.81], "O91": [9.47, 1.61, 9.86], "O92": [2.41, 12.83, 11.41], "O93": [6.44, 10.93, 5.06], "O94": [6.06, 4.38, 6.74], "O95": [6.32, 7.57, 7.95], "O96": [8.83, 6.16, 9.56], "O97": [11.71, 8.67, 2.54], "O98": [3.4, 3.55, 11.76], "O99": [4.47, 8.76, 0.38], "O100": [9.95, 9.49, 10.46], "O101": [0.57, 10.22, 11.31], "O102": [11.13, 7.52, 11.95], "O103": [4.73, -1.43, 11.38], "O104": [9.4, 1.2, 6.42], "Ba105": [8.44, 8.94, 8.68]}}, "gap_in_hse06_ev": 4.92, "gap_in_r2scan_ev": 3.86, "levels": [{"charges": "0/−1", "above_valence_edge_in_hse06_ev": 0.81, "below_conduction_edge_in_hse06_ev": 4.12, "above_valence_edge_in_r2scan_ev": 0.24, "notes_on_hse06": ["Here the spin changes on the atoms beside the Ba, and hardly on the Ba itself."]}], "vertical_levels": [{"from_charge": "0", "to_charge": "−1", "above_valence_edge_in_hse06_ev": 2.89, "below_conduction_edge_in_hse06_ev": 2.03}], "states_in_hse06": [{"charge": "0", "unpaired_electrons": 1, "carriers": "on or beside the defect", "lowest_of_the_charges_tried_at_fermi_levels": "below 0.81 eV", "formation_energy_in_r2scan_ev": 3.8, "bonds_of_the_added_Ba": "O at 2.59, O at 2.63, O at 2.70, O at 2.74, O at 2.75, O at 2.83, O at 3.01, O at 3.16 Å", "atoms_with_most_spin": [{"atom": "O100", "spin": 0.62, "from_the_added_atom_angstrom": 2.7, "bonds": "La at 2.46, La at 2.49, Ba at 2.70, La at 2.72, La at 2.90 Å"}, {"atom": "O102", "spin": 0.36, "from_the_added_atom_angstrom": 4.5, "bonds": "La at 2.41, La at 2.42, La at 2.46, La at 2.51 Å"}], "other_minima": [{"uncorrected_energy_over_this_in_hse06_ev": 0.19, "unpaired_electrons": 1}, {"uncorrected_energy_over_this_in_hse06_ev": 0.35, "unpaired_electrons": 1, "carriers": "some trapped elsewhere in the film"}], "unpaired_electrons_tried_in_either_method": [1], "starts": {"HSE06": 3, "r²SCAN": 13}, "largest_force_ev_per_angstrom": 0.038, "relaxed_positions_of_atoms_that_moved_over_0.15_angstrom": {"O48": [10.09, 10.35, 5.08], "O49": [8.15, 8.26, 5.58], "O62": [0.47, 0.37, 9.11], "O67": [6.78, 11.13, 8.22], "O72": [10.61, 7.94, 7.79], "O85": [7.05, 8.39, 10.79], "O95": [6.01, 7.46, 7.93], "O96": [8.74, 5.92, 9.6], "O97": [11.82, 8.77, 2.32], "O100": [9.89, 9.09, 10.69], "O101": [0.32, 10.43, 11.17], "O102": [11.04, 7.61, 11.83], "Ba105": [8.3, 8.86, 8.52]}}, {"charge": "−1", "unpaired_electrons": 0, "lowest_of_the_charges_tried_at_fermi_levels": "above 0.81 eV", "formation_energy_in_r2scan_ev": 4.04, "correction_included_in_hse06_ev": 0.04, "bonds_of_the_added_Ba": "O at 2.57, O at 2.59, O at 2.69, O at 2.78, O at 2.92, O at 2.96 Å", "unpaired_electrons_tried_in_either_method": [0], "starts": {"HSE06": 2, "r²SCAN": 9}, "largest_force_ev_per_angstrom": 0.012, "relaxed_positions_of_atoms_that_moved_over_0.15_angstrom": {"La1": [8.27, 12.4, 6.76], "La2": [5.74, 0.27, 10.57], "La3": [2.39, 11.08, 9.86], "La4": [4.14, 10.14, 3.79], "La6": [9.58, 12.05, 10.17], "La7": [8.1, 4.87, 2.47], "La8": [2.7, 5.48, 10.37], "La10": [10.18, 7.42, 5.44], "La11": [3.58, 0.4, 1.41], "La13": [6.0, 7.3, 5.67], "La14": [1.91, 1.17, 4.75], "La17": [11.2, 1.67, 8.0], "La18": [7.88, 3.4, 5.68], "La21": [5.8, 0.63, 4.45], "La23": [6.4, 10.23, 0.51], "La24": [6.74, 5.24, 8.76], "La25": [4.99, 11.09, 7.1], "La27": [10.08, 3.17, 11.38], "La28": [5.06, 7.05, 2.09], "La29": [11.22, 4.17, 4.55], "La30": [8.09, 9.9, 3.87], "La31": [2.67, 8.16, 7.25], "La32": [11.94, 1.06, 1.24], "La36": [7.58, 1.34, 1.54], "La38": [5.05, 8.2, 10.08], "La39": [-0.33, 10.19, 6.6], "La40": [4.59, 4.08, 4.34], "La41": [2.13, 8.66, 0.49], "O42": [6.67, 15.18, 3.38], "O43": [10.05, 0.88, 12.45], "O44": [6.07, 2.95, 9.72], "O45": [7.76, 11.79, 11.7], "O47": [3.96, 9.73, 8.59], "O48": [10.34, 9.81, 4.87], "O49": [8.04, 8.23, 5.67], "O50": [3.79, -0.26, 5.53], "O51": [5.06, 5.78, 10.29], "O53": [4.35, 9.07, 5.89], "O54": [1.17, 9.65, 8.27], "O55": [7.76, 3.33, 0.58], "O56": [1.26, 8.76, 5.37], "O57": [8.4, 9.31, 1.48], "O58": [9.28, 3.07, 3.68], "O59": [9.41, 5.05, 6.5], "O61": [6.46, 1.57, 6.53], "O62": [0.74, 0.38, 9.24], "O64": [12.03, -0.19, 5.63], "O67": [7.15, 11.51, 8.57], "O68": [5.62, 1.44, 12.65], "O70": [11.75, 3.6, 9.32], "O71": [9.92, 6.12, 3.51], "O72": [10.63, 7.99, 7.86], "O73": [12.07, 3.3, 0.24], "O74": [6.27, 5.75, 3.85], "O75": [5.26, -0.81, 2.62], "O76": [10.17, 11.72, 7.85], "O77": [3.24, 2.23, 3.01], "O78": [2.7, 7.84, 10.31], "O79": [2.38, 11.59, 2.67], "O82": [12.14, 5.95, 5.88], "O83": [5.99, 8.71, 3.45], "O86": [1.79, 6.04, 12.47], "O91": [9.48, 1.77, 9.61], "O92": [2.36, 12.89, 11.61], "O93": [6.77, 11.1, 5.45], "O95": [6.21, 7.38, 8.06], "O96": [8.89, 5.63, 9.75], "O97": [12.0, 8.76, 2.11], "O99": [4.56, 8.64, 0.4], "O100": [10.32, 9.94, 10.46], "O101": [0.98, 9.93, 11.48], "O102": [10.9, 7.55, 11.81], "O103": [4.53, -1.34, 11.67], "O104": [9.43, 1.73, 6.32], "Ba105": [8.33, 8.99, 8.47]}}]}